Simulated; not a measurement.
{"formula": "Fe3ZnSb8", "space_group": "P2/m", "property": "Mössbauer parameters", "of": {"nucleus": "121Sb"}, "method": {"name": "r²SCAN", "program": "dft", "known_error": "In our tests its isomer shifts missed 16 measured ones by 0.5 mm/s on average, and its quadrupole couplings missed 83 measured ones of various elements, three of them Sb's, by 10% in the median."}, "notes": ["The parameters are for atoms at rest. Velocities are for the γ ray of 37.13 keV. The coupling is eQVzz, for the ground level's tabulated quadrupole moment Q of −543 mb (Stone, IAEA, INDC(NDS)-0833, 2021). A site's number counts its element's sites in the structure's order.", "The hyperfine field rests on the calculated magnetic order, leaves out its orbital and dipolar parts, and isn't given as a value. At Sb in Pd₂MnSb it was 15% too large (Phys. Rev. C 13, OSTI 7362589).", "The isomer shift is against InSb, from the density at the nucleus by a straight line that is fitted to the measured shifts of 16 sites. In our tests that line put InSb itself at +0.47 mm/s, and not at zero. How well it ranks similar crystals hasn't been tested.", "Spin–orbit coupling is left out, which can move the gradients at and beside Sb. In our tests it moved some heavy elements' by next to nothing, and Bi's in Bi₂Se₃ by over half.", "The gradients are those of the magnetic state, whose order, uneven filling of the orbitals or slight distortion can give a site a gradient or an asymmetry that the structure's symmetry forbids.", "The remaining notes are on the crystal's structure and ground state.", "r²SCAN puts the magnetic metals Cr, Fe and Co too low in energy beside many of their compounds, so one that has been made can seem unstable, most of all where that element is among its competing phases.", "r²SCAN can give a metal moments that are too large, or that the real one lacks, and can choose the wrong order."], "values": {"sites": {"Sb1": {"isomer_shift_mm_per_s": -0.96, "quadrupole_coupling_mm_per_s": 6.99, "Vzz_1e21_V_per_m2": -15.9, "asymmetry": 0.4, "Vzz_axis": "at 44° to its shortest bond (to Fe)", "contact_hyperfine_field_T": null}, "Sb2": {"isomer_shift_mm_per_s": -0.54, "quadrupole_coupling_mm_per_s": 8.85, "Vzz_1e21_V_per_m2": -20.2, "asymmetry": 0.19, "Vzz_axis": "at 44° to its shortest bond (to Fe)", "contact_hyperfine_field_T": null}, "Sb3": {"isomer_shift_mm_per_s": -0.61, "quadrupole_coupling_mm_per_s": 9.28, "Vzz_1e21_V_per_m2": -21.2, "asymmetry": 0.11, "Vzz_axis": "at 14° to its shortest bond (to Fe)", "contact_hyperfine_field_T": null}, "Sb4": {"isomer_shift_mm_per_s": -1.39, "quadrupole_coupling_mm_per_s": 10.53, "Vzz_1e21_V_per_m2": -24.0, "asymmetry": 0.47, "Vzz_axis": "towards a neighbouring Fe", "contact_hyperfine_field_T": null}}, "mean_isomer_shift_mm_per_s": -0.87}, "structure": {"cell": {"a": 5.786, "b": 3.441, "c": 13.227, "beta": 90.33}, "sites": [["Fe", "1a", 0, 0, 0], ["Fe", "2n", 0.4904, 0.5, 0.7547], ["Zn", "1c", 0, 0, 0.5], ["Sb", "2m", 0.1946, 0, 0.6918], ["Sb", "2m", 0.2079, 0, 0.1776], ["Sb", "2n", 0.3018, 0.5, 0.9302], ["Sb", "2n", 0.3335, 0.5, 0.4208]], "relaxed_in": "r²SCAN", "starting_structure": "a calculated one, made by putting other elements into a structure from the Materials Project or the Crystallography Open Database and relaxing it with the learned potential PET-OMat"}, "ground_state": {"method": "r²SCAN", "program": "dft", "energy_above_hull_meV_per_atom": 114, "magnetic_order": "ferrimagnetic"}, "notes_on_the_results": {"notes": ["At Sb1 the calculation gives a contact hyperfine field of +12.5 T, counted as positive along the crystal's net spin moment.", "At Sb2 the calculation gives a contact hyperfine field of +3.0 T, counted as positive along the crystal's net spin moment.", "At Sb3 the calculation gives a contact hyperfine field of −8.6 T, counted as positive along the crystal's net spin moment.", "At Sb4 the calculation gives a contact hyperfine field of +5.8 T, counted as positive along the crystal's net spin moment.", "By Löwdin's projections, Sb2's valence shell holds 1.73 s and 3.40 p electrons, of which the p orbital along the axis of Vzz holds 1.27 electrons, and the two across it 1.06 each on average; Sb3's valence shell holds 1.73 s and 3.40 p electrons, of which the p orbital along the axis of Vzz holds 1.26 electrons, and the two across it 1.07 each on average; Sb4's valence shell holds 1.79 s and 3.51 p electrons, of which the p orbital along the axis of Vzz holds 1.33 electrons, and the two across it 1.09 each on average. These counts move charge from anions to cations, so they compare only between sites with like neighbours, and to about 0.03 electron. In our tests such counts followed large changes of a gradient, but not always those of about 10%. In a few test crystals an s electron was worth about −19 mm/s of shift, and a p electron +1.", "The remaining notes are on the crystal's structure and ground state.", "Spin–orbit coupling takes the ground state's density of states at the Fermi level from 0.33 to 0.26 per eV per atom."]}, "run_times": {"this_property": ["r²SCAN single point with electric field gradients, 2 runs (12 atoms, spin-polarised): 84 s (336 k-points) and 3.3 min (720 k-points) on 16 vCPUs.", "r²SCAN single point (12 atoms, 336 k-points, spin-polarised): 67 s on 16 vCPUs (AMD EPYC).", "Together these used 93 vCPU-minutes."]}}